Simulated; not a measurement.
{"formula": "Ti2NbAuN", "space_group": "P4/mmm", "property": "magnetic ordering temperature, exchange couplings and magnons", "method": {"name": "r²SCAN linear response, with a classical Monte Carlo", "program": "The DFT code and UppASD 6.0.2"}, "notes": ["The spins are turned slightly, with all the electrons free to relax, and the energy is mapped on E = −Σ J e·e over pairs of unit vectors, so a positive J favours parallel spins.", "The response is on a k-mesh of 576 points, with 112 empty bands and a smearing of 0.1 eV.", "The model leaves out anisotropy, which can hold a collinear order against a small gain.", "The Curie–Weiss temperature is much rougher than an ordering temperature, and can have the wrong sign where couplings compete.", "A coupling's neighbours are the number of such pairs that an atom of its first site has, on average.", "The values leave out spin–orbit coupling.", "The remaining notes are on the crystal's structure and ground state.", "r²SCAN can give a metal moments that are too large, or that the real one lacks, and can choose the wrong order."], "caution": "Some of these results are doubtful; see the notes after them.", "values": {"curie_temperature_K": null, "mean_field_temperature_K": null, "curie_weiss_temperature_K": 175, "model_keeps_the_order": false, "magnon_bandwidth_meV": null, "mean_spins_with_what_they_induce_μB": {"Ti": 0.91}, "chief_couplings": [{"pair": "Ti–Ti", "distance_Å": 2.92, "neighbours": 2, "spins": "parallel", "J_meV": 11.0}, {"pair": "Ti–Ti", "distance_Å": 2.92, "neighbours": 2, "spins": "parallel", "J_meV": 7.0}, {"pair": "Ti–Ti", "distance_Å": 4.12, "neighbours": 1, "spins": "parallel", "J_meV": 6.8}, {"pair": "Ti–Ti", "distance_Å": 4.12, "neighbours": 1, "spins": "parallel", "J_meV": 4.5}, {"pair": "Ti–Ti", "distance_Å": 4.12, "neighbours": 2, "spins": "parallel", "J_meV": -2.8}, {"pair": "Ti–Ti", "distance_Å": 4.25, "neighbours": 2, "spins": "opposed", "J_meV": 6.8}, {"pair": "Ti–Ti", "distance_Å": 5.15, "neighbours": 8, "spins": "opposed", "J_meV": 1.7}, {"pair": "Ti–Ti", "distance_Å": 5.92, "neighbours": 4, "spins": "opposed", "J_meV": -0.9}, {"pair": "Ti–Ti", "distance_Å": 5.92, "neighbours": 4, "spins": "opposed", "J_meV": -0.5}, {"pair": "Ti–Ti", "distance_Å": 7.78, "neighbours": 16, "spins": "opposed", "J_meV": -0.6}, {"pair": "Ti–Ti", "distance_Å": 8.5, "neighbours": 1, "spins": "parallel", "J_meV": 2.7}, {"pair": "Ti–Ti", "distance_Å": 8.5, "neighbours": 1, "spins": "parallel", "J_meV": 0.8}]}, "structure": {"cell": {"a": 4.123, "c": 4.248}, "sites": [["Ti", "2e", 0, 0.5, 0.5], ["Nb", "1a", 0, 0, 0], ["Au", "1c", 0.5, 0.5, 0], ["N", "1b", 0, 0, 0.5]], "relaxed_in": "r²SCAN", "starting_structure": "a calculated one from the Alexandria database"}, "ground_state": {"method": "r²SCAN", "program": "dft", "energy_above_hull_meV_per_atom": 62, "magnetic_order": "ferrimagnetic", "kind_of_order_is_decided_in_this_method": false}, "notes_on_the_results": {"notes": ["In this calculation it is a metal.", "All of one atom's couplings add up to: Ti +38.8 meV. In such a sum each counts as positive where it favours this order. The model fades them out between 7 and 14 Å, and each sum is of the faded ones, though the chief couplings are given whole. Pairs that the crystal's symmetry relates have different couplings in this order, which no Heisenberg model on a rigid lattice would give. The couplings are therefore averaged, and then add up to: Ti +38.8 meV. In the model, parallel spins lie 3.2 meV per spin below this order, with the structure held.", "Cooled in UppASD, the model ends in a spiral or canted state, 11 meV per spin below this order. That gain is 36.3% of the cooled state's energy. In that state the Ti–Ti pairs at 4.25 Å that are opposed in this order have a mean cosine of +1.00, and the Ti–Ti pairs at 5.15 Å that are opposed in this order have a mean cosine of +0.53. That is for the averaged couplings. With those that were calculated, a small turn lowers this order's energy markedly, so a canted state or another order may lie lower.", "In a classical Monte Carlo (UppASD) the cooled state orders at 154 K, against 238 K in mean field. Since that state isn't the collinear order that was calculated, neither of its temperatures is given as a value. Couplings from small turns may not hold so far from the calculated order, so they suggest only that turning some spins would lower it. Moments this small change their size as they turn, which the model leaves out, so the temperatures may be wrong by a factor of two or more. In a ferrimagnet the Curie–Weiss temperature describes only the susceptibility far above the transition, and says little about the transition itself.", "The remaining notes are on the crystal's structure and ground state.", "The magnetic order is undecided, since the lowest states are too close to rank with confidence."]}, "run_times": {"this_property": ["r²SCAN single point (10 atoms, 100 k-points, spin-polarised, light settings): 30 s on 4 vCPUs (Intel Xeon).", "r²SCAN single point with exchange couplings (10 atoms, 576 k-points, spin-polarised): 11 min on 16 vCPUs (AMD EPYC).", "UppASD, classical Heisenberg Monte Carlo temperature scan with the model's ground state (4 spins and 628 couplings per cell, supercells of some thousands of spins): 63 s on 16 vCPUs (AMD EPYC).", "Together these used 3.1 vCPU-hours."]}}